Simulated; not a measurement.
{"what": "the Sn 3d, F 1s, O 1s and Zn 2p XPS lines at a defect", "defect": "Sn in place of Ga", "passivant": "F", "place": "2.5 Å into the amorphous InGaZnO₄ from interface 1, amorphous InGaZnO₄ under amorphous Al₂O₃", "stack": "amorphous Al₂O₃ on amorphous InGaZnO₄", "model": "The clean cell has 270 atoms and is 11.0 × 11.0 Å in the plane. It repeats 14 Å of amorphous InGaZnO₄ and 11 Å of amorphous Al₂O₃, with no vacuum. The periodic stack has 14 Å of amorphous InGaZnO₄ and 11 Å of amorphous Al₂O₃, with two abrupt interfaces and no hydrogen. Both glasses were melted and quenched together, with walls to keep their cations from mixing, on the learned potential NEP89, and then annealed on the learned potential PET-MAD, while a restraint kept the layers from polarising along the normal. This one was chosen from 8 that r²SCAN relaxed, by their energies, gaps, built-in fields and odd coordinations. r²SCAN aged it by keeping whichever of 630 local disturbances lowered it, and relaxed its atoms and its period at a fixed area. The disorder of so small a cell leaves a built-in field of about 0.4 V/nm in the amorphous InGaZnO₄, in r²SCAN. It is one model of many possible local structures.", "method": "XPS binding energies by ΔSCF in VASP 6.6.1, with plane waves to 420 eV and PAW potentials, in the screened hybrid HSE06, the meta-GGA r²SCAN and the GGA PBEsol, each self-consistent. A binding energy is the total energy with one core electron taken from one atom, less the ground state's, with the atoms held. The valence electrons relax about the hole. The hole is spherical and has no spin, and the other core electrons are frozen, so there are no multiplets, spin–orbit splittings, satellites or widths. The structures were relaxed beforehand in our DFT code's HSE06. The runs have the one k-point (¼, ¼, ¼). The electron leaves the cell, and the hole's periodic images are removed by this study's own solution of Komsa and Pasquarello's model, with the layers' calculated optical permittivities. That leaves a lone hole at its nearest interface, with the thick layer on each side going on for ever, and with any layer of under 8.5 Å between them as it is. No layer has free carriers. The defect has the lowest form that a search found near its site, from starts that were built by rule or proposed by learned potentials. It's named as it was built, and its bonds show what it became. Only a few of the added and near atoms have a hole. Most near ones were picked for a bond to an added atom or for the largest change of their potential in our DFT code, so they aren't typical. Each charge has the spin that a search for lower electronic states found in our DFT code, and keeps it with the hole. Of the charges that stayed at the defect, those given are up to three that HSE06 has lowest as the Fermi level crosses the upper half of the gap of amorphous InGaZnO₄, with the one at its top, and the neutral one of a bare O vacancy. None under −4 was tried, and those over +4 only for some impurities and added protons. The defect's own images are removed by that model too, with static permittivities, and its cell is lined up with the clean stack at the far atoms. The PAW files are Al_GW, F, Ga_d, In_d, O, Sn_d and Zn. VASP's warning from BRMIX comes once, as a charged cell's run starts from neutral atoms' densities, and is harmless there. Where mixing didn't settle, a run went on by direct minimisation, and any error from FEXCP is that first try's.", "known_errors": "Against measurements, this study's HSE06 values (r²SCAN's at metals) were off on average by 0.32 eV (28.4%) in 55 shifts of atoms at interfaces or defects (with the right sign in 50 of the 51 of 0.3 eV or more), 0.33 eV (12.1%) in 16 shifts between layers (with the right sign in 16 of the 16 of 0.3 eV or more) and 0.42 eV (42% of a typical shift of 1 eV) in 38 lines counted from another element's or from a metal's Fermi level. Our marks are 25% with nine right signs in ten for each of the first two groups, and 0.5 eV for the third. By those, the first misses. Without GeO₂'s values, whose miss led us to change Ge's PAW file, the first group was 0.29 eV (26.6%) off, and the first misses. 49 more measured values have no calculated one. A measured peak's assignment to a bonding is itself often inferred, and some were measured on another shell, as Ga's and Ge's 3d. Of the shifts in the first two groups, O's 12 were 0.50 eV (32.1%) off. As a test of the frozen core, HSE06's shifts between gas molecules were set against all-electron ΔSCF in PySCF: Sn 3d was, in one shift, 0.13 eV (4%) too large; F 1s was, on average over 9 shifts, 0.05 eV (3%) off, mostly too large; O 1s was, on average over 15 shifts, 0.02 eV (1%) off; Zn 2p was, on average over 2 shifts, 0.07 eV (5%) too small. In r²SCAN, a cell of twice the area moved six shifts in three clean stacks by up to 0.04 eV (4% of a shift of 1 eV), and a 4 × 4 mesh of k-points by up to 0.01. A shift between two layers includes this model's interface dipole. Its error can only be judged from the band offsets, which have the functional's own error too. In our DFT code's HSE06 its barrier for holes from amorphous InGaZnO₄ into amorphous Al₂O₃, as a mean over its interfaces, is 1.21 eV (127%) under one laboratory's measurement, and has the opposite sign, so which side's band edge is the higher is probably wrong here. Over this study's defects the size checks average 0.02, 0.03 and 0.07 eV at charges 0, ±1 and ±2 (about 9, 3 and 6% of the initial-state changes), though far-reaching forms have none. At ±3 and ±4, where few have one, the correction for the defect's images averages 0.4 eV (25%). No higher charge has one, so those are the least sure. ", "notes": ["With the defect in charge 0, 33 bonds beyond the defect's own atoms have formed or broken, so the changes include a rearrangement of the stack."], "conventions": "A shift is positive where the binding energy is higher, and counts from a layer's mean line in the clean stack: O 1s and Zn 2p from that of the amorphous InGaZnO₄ and O 1s from that of the amorphous Al₂O₃. A mean line is that of the layer's regular inner atoms, with their mean initial state and the mean screening of up to three of them. A shift's initial-state part is that of the core's Kohn–Sham level in the ground state, and its final-state part is the rest, which comes from how the hole is screened. Where both layers have an element, each atom's shift counts from the layer in which it lies. No shift between the two layers is given, since this model's interface dipole is probably far from a real stack's. Each binding energy is calculated as a difference from the same line in a gas, and put on an absolute scale by the measured Sn 3d₅/₂ at 492.74 eV in SnH₄ (as given in Avanzino and Jolly, Lawrence Berkeley Laboratory report LBL-3932, 1975, on an old scale that is probably about 0.2 eV low), F 1s at 694.23 eV in HF (as given in Huang, J. Chem. Theory Comput., 20, 7990, 2024), O 1s at 539.9 eV in H₂O (as given in Huang, J. Chem. Theory Comput., 20, 7990, 2024) and Zn 2p₃/₂ at 1029.1 eV in Zn (as given in J. Chem. Phys., 68, 696, 1978). A shift uses no measured value. The valence edge of amorphous InGaZnO₄ is its bulk's, at the layer's middle in the clean stack, in each functional's own bands, and a crystal's includes spin–orbit coupling. Its distance from this cell's last filled level is our DFT code's, with r²SCAN's for PBEsol. A measurement from the Fermi level is higher by that level's height over the edge. An IAO charge is an atom's charge in our DFT code's intrinsic atomic orbitals, in HSE06, without the hole. Atoms keep their numbers in the clean stack. A depth counts from the plane that divides two layers, which an interface's own atoms can lie on either side of. Interface 1 is amorphous InGaZnO₄ under amorphous Al₂O₃. Interface 2 is amorphous InGaZnO₄ over amorphous Al₂O₃. Added atoms follow the last. A change is an atom's binding energy with the defect, less its own in the clean stack. Places in Å count from the defect's centre, with z across the layers.", "mean_lines_of_the_clean_stack": [{"line": "Zn 2p", "layer": "amorphous InGaZnO₄", "inner_atoms": 12, "of_which_a_hole_counts_in_the_mean": 3, "shift_eV": "the zero", "Zn 2p₃/₂ binding energy from the valence edge of amorphous InGaZnO₄, eV": {"HSE06": 1019.09, "r²SCAN": 1019.77, "PBEsol": 1019.91}, "standard_deviation_of_their_initial_state_shifts_in_PBEsol_eV": 0.21, "slope_of_the_layer's_initial_state_shifts_along_z_in_PBEsol_eV_per_nm": -0.08, "part of the line that is screening by the other layers, in the continuum model, eV": 0.03}, {"line": "O 1s", "layer": "amorphous InGaZnO₄", "inner_atoms": 45, "of_which_a_hole_counts_in_the_mean": 3, "shift_eV": "the zero", "O 1s binding energy from the valence edge of amorphous InGaZnO₄, eV": {"HSE06": 527.74, "r²SCAN": 528.57, "PBEsol": 528.93}, "standard_deviation_of_their_initial_state_shifts_in_PBEsol_eV": 0.34, "slope_of_the_layer's_initial_state_shifts_along_z_in_PBEsol_eV_per_nm": -0.08, "part of the line that is screening by the other layers, in the continuum model, eV": 0.02}, {"line": "O 1s", "layer": "amorphous Al₂O₃", "inner_atoms": 40, "of_which_a_hole_counts_in_the_mean": 3, "shift_eV": "the zero", "standard_deviation_of_their_initial_state_shifts_in_PBEsol_eV": 0.42, "slope_of_the_layer's_initial_state_shifts_along_z_in_PBEsol_eV_per_nm": 0.22, "part of the line that is screening by the other layers, in the continuum model, eV": -0.05}], "the_same_atoms_in_the_clean_stack": [{"atom": "O268", "place": "0.7 Å into the amorphous InGaZnO₄ from interface 1", "bonds_angstrom": {"Ga3": 1.816, "Al180": 1.858, "Ga12": 2.02}, "bond_angles_degrees": [96, 97, 135], "iao_charge": -0.85, "O 1s shift, eV": {"HSE06": -0.33, "r²SCAN": -0.3, "PBEsol": -0.29}, "parts_of_PBEsol's_shift_eV": {"initial_state": -0.91, "final_state": 0.62}}, {"atom": "Zn53", "place": "4.1 Å into the amorphous InGaZnO₄ from interface 1", "bonds_angstrom": {"O253": 1.887, "O218": 1.894, "O81": 1.94, "O129": 2.065}, "iao_charge": 1.53, "Zn 2p shift, eV": {"HSE06": -0.12, "r²SCAN": -0.1, "PBEsol": -0.07}, "parts_of_PBEsol's_shift_eV": {"initial_state": -0.04, "final_state": -0.03}}], "with_the_defect": [{"charge": "0", "net_spin_moment_mu_B": 0, "Fermi levels at which our DFT code's HSE06 has it lowest of the charges that stayed at the defect, in eV over the valence edge of amorphous InGaZnO₄ where that layer comes nearest, in a gap of 2.62 eV": [0.0, 2.62], "place": "2.8 Å into the amorphous InGaZnO₄ from interface 1", "new_bonds_angstrom": {"Ga6–O258": 2.22, "Ga12–F272": 1.93, "Ga14–O115": 1.98, "In24–O110": 2.42, "In37–O72": 2.29, "In37–O218": 2.37, "In39–O117": 2.19, "In40–O119": 2.4, "In40–O268": 2.14, "Zn41–O78": 1.99, "Zn44–O104": 2.25, "Zn53–F272": 2.11, "Zn59–O138": 2.16, "O74–Sn271": 2.08, "O82–Al176": 2.05, "O98–Al182": 1.98, "O103–Sn271": 2.01, "O105–Al153": 1.98, "O132–Sn271": 2.14, "O138–Sn271": 2.09, "Al146–O213": 2.02, "Al157–O230": 2.18, "Al163–O254": 2.12, "Al192–O216": 1.89, "O266–Sn271": 2.13, "O268–Sn271": 2.03}, "broken_bonds_angstrom": {"Ga12–O119": 2.53, "Ga14–O138": 2.97, "In22–O65": 3.21, "In24–O248": 3.49, "In31–O117": 2.96, "In35–O91": 3.23, "In37–O100": 3.48, "In38–O104": 2.77, "In39–O72": 3.4, "In40–O78": 3.37, "In40–O103": 2.95, "Zn41–O81": 3.75, "Zn41–O132": 3.84, "O98–Al192": 2.56, "Al180–O268": 2.96}, "atoms_with_a_hole": [{"atom": "Sn271", "which": "added", "place": "3.0 Å into the amorphous InGaZnO₄ from interface 1", "bonds_angstrom": {"O103": 2.01, "O268": 2.029, "O74": 2.077, "O138": 2.09, "O266": 2.128, "O132": 2.143}, "iao_charge": 1.73, "Sn 3d₅/₂ binding energy from the valence edge of amorphous InGaZnO₄, eV": {"HSE06": 484.08, "r²SCAN": 484.69, "PBEsol": 484.89}}, {"atom": "F272", "which": "added", "place": "2.6 Å into the amorphous InGaZnO₄ from interface 1", "bonds_angstrom": {"Ga12": 1.927, "Zn53": 2.113}, "bond_angles_degrees": [117], "iao_charge": -0.59, "F 1s binding energy from the valence edge of amorphous InGaZnO₄, eV": {"HSE06": 681.41, "r²SCAN": 682.33, "PBEsol": 682.5}}, {"atom": "O268", "which": "bonded to the added Sn", "place": "1.5 Å into the amorphous InGaZnO₄ from interface 1", "bonds_angstrom": {"Ga12": 1.909, "Sn271": 2.029, "In40": 2.139}, "bond_angles_degrees": [99, 117, 117], "iao_charge": -0.84, "O 1s shift, eV": {"HSE06": 0.06, "r²SCAN": 0.07, "PBEsol": 0.07}, "parts_of_PBEsol's_shift_eV": {"initial_state": -0.16, "final_state": 0.23}, "change_eV": {"HSE06": 0.4, "r²SCAN": 0.38, "PBEsol": 0.36}, "parts_of_PBEsol's_change_eV": {"initial_state": 0.76, "final_state": -0.4}}, {"atom": "Zn53", "which": "bonded to the added F", "place": "4.0 Å into the amorphous InGaZnO₄ from interface 1", "bonds_angstrom": {"O81": 1.949, "O218": 1.964, "O253": 1.968, "F272": 2.113, "O129": 2.167}, "iao_charge": 1.55, "Zn 2p shift, eV": {"HSE06": -0.36, "r²SCAN": -0.32, "PBEsol": -0.31}, "parts_of_PBEsol's_shift_eV": {"initial_state": -0.49, "final_state": 0.18}, "change_eV": {"HSE06": -0.24, "r²SCAN": -0.21, "PBEsol": -0.23}, "parts_of_PBEsol's_change_eV": {"initial_state": -0.45, "final_state": 0.22}}], "near_atoms_angstrom": {"O74": [1.13, 0.91, 0.29], "Ga12": [-0.28, 0.54, 1.54], "O268": [0.18, -1.29, 1.27], "F272": [-1.56, 1.06, 0.2], "Sn271": [1.56, -1.06, -0.2], "O81": [-0.33, 0.92, -2.18], "O103": [0.63, -2.5, -1.24], "Zn53": [-0.95, 2.5, -1.22], "O132": [1.98, -0.4, -2.2], "O119": [-2.31, -0.84, 2.16], "O83": [-1.0, 2.02, 2.45], "O138": [3.52, -0.41, 0.16], "Ga2": [-3.58, -0.68, -1.27], "O266": [2.67, -2.81, 0.29], "O253": [-0.73, 3.93, 0.12], "O102": [-4.15, 0.62, 0.0], "Ga8": [-1.68, 3.51, 1.62], "Ga7": [-3.88, 0.06, 1.76], "Ga6": [2.11, -3.58, -1.5]}, "PBEsol's initial-state changes of the near atoms' lines, with no hole, eV": {"O74 1s": 0.06, "Ga12 2p": 0.19, "O268 1s": 0.76, "O81 1s": -0.93, "O103 1s": -0.59, "Zn53 2p": -0.45, "O132 1s": 0.12, "O119 1s": 0.01, "O83 1s": 0.38, "O138 1s": -0.45, "Ga2 2p": -0.15, "O266 1s": 0.05, "O253 1s": -0.04, "O102 1s": -0.09, "Ga8 2p": 0.42, "Ga7 2p": -0.11, "Ga6 2p": -0.1}}], "agreement_of_the_functionals_on_the_changes": {"margin": 0.1, "all methods": {"on_each_atom's_sign": {"agree": 2, "disagree": 0}, "on_each_pair's_order": {"agree": 1, "disagree": 0}}, "r²SCAN against HSE06": {"on_each_atom's_sign": {"agree": 2, "disagree": 0}, "on_each_pair's_order": {"agree": 1, "disagree": 0}, "mean_difference": 0.005, "mean_absolute_difference_as_percent_of_the_mean_size": 7.8, "mean_absolute_difference_in_changes_between_atoms_as_percent_of_their_mean_size": 7.8}, "PBEsol against HSE06": {"on_each_atom's_sign": {"agree": 2, "disagree": 0}, "on_each_pair's_order": {"agree": 1, "disagree": 0}, "mean_difference": -0.015, "mean_absolute_difference_as_percent_of_the_mean_size": 7.8, "mean_absolute_difference_in_changes_between_atoms_as_percent_of_their_mean_size": 7.8}}, "median minutes for one hole on 32 CPUs, with each functional starting from the last one's orbitals": {"PBEsol": 6.9, "r²SCAN": 5.7, "HSE06": 59.7}, "run_times": ["single points of the ground state in VASP, in PBEsol, then r²SCAN, then HSE06, 2 runs (270 to 271 atoms): 6,063 to 6,775 s each on 32 vCPUs (AMD EPYC, Intel Xeon).", "single points with a core hole in VASP, in PBEsol, then r²SCAN, then HSE06, 15 runs (270 to 271 atoms): 3,199 to 5,422 s each on 32 vCPUs (AMD EPYC, Intel Xeon)."]}